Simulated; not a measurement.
{"formula": "RbNiNpSe3", "space_group": "P2_1/m", "property": "magnetic ground state among collinear orders", "method": {"name": "r²SCAN+rVV10", "program": "dft", "known_error": "On compounds of Ce, Yb and the actinides in our tests, it told rightly whether a magnet has a net moment or is an antiferromagnet in 29 of 41, and gave moments to 30 of 43 that have no magnetic order."}, "notes": ["The moments are spins alone, and a site's is that within a sphere whose radius is about 0.4 of its atom's shortest bond.", "A label such as Se1 counts that element's sites, in the structure's order.", "The values with spin–orbit coupling rest on a further run, with no atom moved and the spins started along c. All the others leave it out. A small change in an actinide's spin doesn't show that the coupling matters little.", "A partly filled 5f shell has several states in r²SCAN, and a calculation can end in one that is up to 0.1 eV per atom above the lowest, with another gap and another ranking of the magnetic orders.", "The moments on neptunium are the spins alone, without the orbital moment, which opposes the spin and is usually as large or larger. The real moments on neptunium, and their order, may be quite different, or they may vanish.", "The fillings of the 5f orbitals in these states weren't compared, so some of the difference between them may not be a coupling of the spins.", "Plain r²SCAN's moments in the antiferromagnetic metals that we tested were about right where the measured ones are large, but 1 to 2 μB too high where those are about 2 μB or less. Plain r²SCAN also gives moments, small or large, to many metals that have no magnetic order.", "r²SCAN puts the filled 5f levels of neptunium too high and the empty ones too low, which can close a gap.", "Without a U, r²SCAN+rVV10 can turn an insulating sulfide or selenide with moments into a metal, as r²SCAN did GaV₄S₈ in our tests, though most such metals had no gap in HSE06 either."], "caution": "Some of these results are doubtful; see the notes after them.", "structure": {"cell": {"a": 9.378, "b": 4.092, "c": 9.511, "beta": 108.59}, "sites": [["Rb", "2e", 0.1982, 0.25, 0.2371], ["Ni", "2e", 0.0785, 0.25, 0.5883], ["Np", "2e", 0.6751, 0.25, 0.1578], ["Se", "2e", 0.1171, 0.25, 0.8519], ["Se", "2e", 0.5401, 0.25, 0.8364], ["Se", "2e", 0.8135, 0.25, 0.471]], "relaxed_in": "r²SCAN+rVV10", "starting_structure": "a calculated one from the Alexandria database"}, "values": {"magnetic_order": "antiferromagnetic", "kind_of_order_is_decided_in_this_method": false, "net_moment_μB_per_formula_unit": 0.0, "site_moments_μB": {"Ni": [1.13, -1.13], "Np": [3.41, -3.41], "Se1": [0.1, -0.1], "Se2": [0.09, -0.09], "Se3": [0.18, -0.18]}, "with_spin_orbit": {"sizes_of_spin_moments_μB": {"Ni": 1.1, "Np": 3.23, "Se": 0.11}}, "without_it_on_the_same_k_points": {"sizes_of_spin_moments_μB": {"Ni": 1.13, "Np": 3.41, "Se": 0.12}}, "list_of_orders": [{"order": "the ground state's order (spins opposed in none of the Ni–Ni pairs at 2.80 Å, all of the Ni–Np pairs at 3.46 Å, none of the Np–Np pairs at 4.19 Å and none of the Ni–Np pairs at 7.49 Å)", "energy_meV_per_magnetic_atom": -71}, {"order": "Ni opposed to Np (spins opposed in none of the Ni–Ni pairs at 2.80 Å, all of the Ni–Np pairs at 3.46 Å, none of the Np–Np pairs at 4.19 Å and all of the Ni–Np pairs at 7.49 Å)", "energy_meV_per_magnetic_atom": -70}, {"order": "spins opposed in none of the Ni–Ni pairs at 2.80 Å, all of the Ni–Np pairs at 3.46 Å, all of the Np–Np pairs at 4.19 Å and none of the Ni–Np pairs at 7.49 Å", "energy_meV_per_magnetic_atom": -58}, {"order": "parallel spins", "energy_meV_per_magnetic_atom": 0}, {"order": "spins opposed in all of the Ni–Ni pairs at 2.80 Å, all of the Ni–Np pairs at 3.46 Å, none of the Np–Np pairs at 4.19 Å and all of the Ni–Np pairs at 7.49 Å (0.9 μB on Ni)", "energy_meV_per_magnetic_atom": 0.9}]}, "ground_state": {"method": "r²SCAN+rVV10", "program": "dft", "energy_above_hull_meV_per_atom": 30}, "notes_on_the_results": {"notes": ["By their coarse meshes of k-points, the list's energies can be several meV off.", "The magnetic order is undecided, since the lowest states are too close to rank with confidence. One of them has a net moment of 2.0 μB per formula unit, and the values are for another. Spins are parallel out to 2.76 Å, and opposed in all of the Ni–Np pairs at 3.43 Å and in none of the Ni–Ni pairs at 4.09 Å.", "This is the lowest state found from 26 collinear starts. The list's distances and energies, per Ni or Np atom, are from rougher runs with fewer k-points, on the structure relaxed from parallel spins. With the two compared states relaxed and with the full k-points, this state lies 71 meV per Ni or Np atom below parallel spins. The list leaves out further states, from −57 up."]}}